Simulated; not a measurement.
{"formula": "YInO3", "space_group": "Pnma", "property": "phonon spectrum", "method": {"name": "harmonic phonons by finite displacements in r²SCAN", "program": "Our DFT code for the forces and phonopy 4.13 for the interpolation, with our own scripts for the force constants and sums", "known_error": "In our tests of r²SCAN, 11 of 136 crystals with a measured structure had an imaginary mode, and in 7 crystals whose lowest mode was at 20i to 73i cm⁻¹, VASP's lay within 9 cm⁻¹ of it."}, "notes": ["The force constants are from frozen waves at 8 distinct wavevectors, on a superlattice that is at least 10 Å across.", "The LO–TO splitting is from Born charges and ε∞ found by perturbation theory in our DFT code with r²SCAN.", "The optical frequencies at Γ are without the shift of the longitudinal modes.", "The zone's boundary is listed only where a wave doubles the cell.", "The dispersion's lines are in the reciprocal axes of the conventional cell, and run from Γ up to the wave that doubles the primitive cell. A point with * is interpolated, which is least sure for the lowest branches, and can make a real mode imaginary. At ζ = 0 the longitudinal modes have their shift for that direction.", "A negative frequency is an imaginary one.", "Wavevectors q are in the reciprocal axes of the conventional cell.", "The remaining notes are on the crystal's structure and ground state.", "The gap in r²SCAN is typically 20 to 30% too narrow, by our tests."], "caution": "Some of these results are doubtful; see the notes after them.", "structure": {"cell": {"a": 5.808, "b": 8.118, "c": 5.484}, "sites": [["Y", "4c", 0.0649, 0.25, 0.477], ["In", "4a", 0, 0, 0], ["O", "4c", 0.4309, 0.25, 0.6431], ["O", "8d", 0.1914, 0.5745, 0.6873]], "relaxed_in": "r²SCAN", "starting_structure": "a calculated one from the Materials Cloud three-dimensional crystals database, as copied in the data set Massive Atomic Diversity"}, "values": {"has_imaginary_modes": true, "most_imaginary_frequency_cm-1": -30, "most_imaginary_at": "q = (1/2, 0, 1/2)", "highest_frequency_cm-1": 663, "optical_frequencies_at_gamma_cm-1": [46, 63, 101, 104, 107, 123, 129, 132, 136, 138, 151, 153, 164, 169, 174, 180, 185, 186, 210, 218, 225, 227, 246, 246, 260, 275, 288, 298, 305, 306, 306, 335, 347, 354, 375, 387, 391, 420, 424, 428, 429, 437, 445, 447, 462, 477, 478, 525, 527, 529, 534, 546, 561, 564, 588, 619, 630], "highest_longitudinal_frequency_at_gamma_cm-1": 663, "frequencies_at_zone_boundary_cm-1": {"q = (1/2, 0, 1/2)": [-30, -30, 90, 90, 105, 105, 111, 111, 118, 118, 127, 127, 142, 142, 154, 154, 172, 172, 197, 197, 198, 198, 202, 202, 229, 229, 249, 249, 292, 292, 323, 323, 325, 325, 344, 344, 375, 375, 395, 395, 407, 407, 419, 419, 442, 442, 477, 477, 515, 515, 529, 529, 541, 541, 569, 569, 597, 597, 624, 624], "q = (0, 0, 1/2)": [25, 25, 83, 83, 87, 87, 98, 98, 105, 105, 133, 133, 162, 162, 170, 170, 181, 181, 187, 187, 197, 197, 210, 210, 226, 226, 250, 250, 267, 267, 295, 295, 325, 325, 358, 358, 371, 371, 402, 402, 424, 424, 427, 427, 428, 428, 475, 475, 492, 492, 502, 502, 540, 540, 565, 565, 616, 616, 637, 637], "q = (1/2, 0, 0)": [50, 50, 81, 81, 90, 90, 100, 100, 122, 122, 138, 138, 157, 157, 162, 162, 171, 171, 181, 181, 204, 204, 223, 223, 235, 235, 242, 242, 275, 275, 309, 309, 323, 323, 342, 342, 364, 364, 391, 391, 433, 433, 444, 444, 456, 456, 467, 467, 511, 511, 518, 518, 537, 537, 544, 544, 605, 605, 646, 646], "q = (1/2, 1/2, 0)": [61, 61, 61, 61, 103, 103, 103, 103, 129, 129, 129, 129, 164, 164, 164, 164, 194, 194, 194, 194, 209, 209, 209, 209, 227, 227, 227, 227, 292, 292, 292, 292, 329, 329, 329, 329, 396, 396, 396, 396, 419, 419, 419, 419, 467, 467, 467, 467, 519, 519, 519, 519, 533, 533, 533, 533, 626, 626, 626, 626], "q = (0, 1/2, 0)": [61, 61, 69, 69, 77, 77, 116, 116, 123, 123, 131, 131, 155, 155, 161, 161, 164, 164, 194, 194, 196, 196, 211, 211, 240, 240, 273, 273, 278, 278, 298, 298, 303, 303, 340, 340, 394, 394, 407, 407, 422, 422, 422, 422, 448, 448, 453, 453, 510, 510, 530, 530, 538, 538, 569, 569, 575, 575, 626, 626], "q = (0, 1/2, 1/2)": [76, 76, 81, 81, 94, 94, 114, 114, 116, 116, 119, 119, 140, 140, 167, 167, 169, 169, 192, 192, 210, 210, 211, 211, 218, 218, 256, 256, 259, 259, 294, 294, 324, 324, 364, 364, 380, 380, 408, 408, 411, 411, 417, 417, 436, 436, 481, 481, 489, 489, 502, 502, 536, 536, 563, 563, 626, 626, 628, 628], "q = (1/2, 1/2, 1/2)": [95, 95, 95, 95, 97, 97, 97, 97, 132, 132, 132, 132, 138, 138, 138, 138, 170, 170, 170, 170, 205, 205, 205, 205, 246, 246, 246, 246, 305, 305, 305, 305, 329, 329, 329, 329, 396, 396, 396, 396, 407, 407, 407, 407, 462, 462, 462, 462, 522, 522, 522, 522, 550, 550, 550, 550, 614, 614, 614, 614]}, "dispersion_cm-1": {"(ζ, 0, 0)": {"ζ = 0": [0, 0, 0, 46, 63, 101, 104, 114, 123, 129, 132, 136, 138, 151, 153, 164, 169, 174, 180, 185, 196, 210, 218, 225, 227, 246, 259, 260, 275, 298, 301, 305, 306, 335, 347, 354, 364, 375, 387, 391, 420, 424, 429, 437, 445, 447, 462, 477, 478, 480, 527, 529, 534, 536, 561, 564, 588, 619, 630, 663], "ζ = 1/4*": [45, 47, 54, 77, 88, 96, 99, 104, 122, 124, 128, 134, 145, 146, 160, 163, 166, 171, 177, 184, 205, 207, 217, 228, 230, 241, 251, 265, 274, 282, 303, 309, 312, 332, 348, 352, 354, 378, 378, 398, 427, 431, 432, 443, 452, 456, 458, 480, 487, 499, 502, 520, 538, 541, 553, 575, 583, 616, 635, 658], "ζ = 1/2": [50, 50, 81, 81, 90, 90, 100, 100, 122, 122, 138, 138, 157, 157, 162, 162, 171, 171, 181, 181, 204, 204, 223, 223, 235, 235, 242, 242, 275, 275, 309, 309, 323, 323, 342, 342, 364, 364, 391, 391, 433, 433, 444, 444, 456, 456, 467, 467, 511, 511, 518, 518, 537, 537, 544, 544, 605, 605, 646, 646]}, "(0, ζ, 0)": {"ζ = 0": [0, 0, 0, 46, 101, 104, 107, 115, 123, 129, 136, 138, 151, 152, 153, 164, 169, 174, 185, 186, 210, 218, 223, 225, 227, 246, 251, 259, 275, 288, 298, 305, 306, 306, 335, 347, 354, 387, 391, 420, 424, 428, 429, 437, 445, 447, 462, 472, 477, 525, 527, 528, 534, 546, 561, 564, 574, 588, 619, 630], "ζ = 1/4*": [30, 36, 52, 65, 80, 99, 108, 120, 123, 126, 133, 138, 148, 153, 157, 170, 175, 177, 178, 184, 190, 212, 214, 226, 239, 245, 249, 269, 281, 285, 294, 304, 304, 305, 336, 349, 362, 397, 397, 419, 420, 424, 429, 437, 440, 444, 460, 460, 494, 521, 528, 531, 532, 543, 564, 567, 573, 584, 622, 629], "ζ = 1/2": [61, 61, 69, 69, 77, 77, 116, 116, 123, 123, 131, 131, 155, 155, 161, 161, 164, 164, 194, 194, 196, 196, 211, 211, 240, 240, 273, 273, 278, 278, 298, 298, 303, 303, 340, 340, 394, 394, 407, 407, 422, 422, 422, 422, 448, 448, 453, 453, 510, 510, 530, 530, 538, 538, 569, 569, 575, 575, 626, 626]}, "(0, 0, ζ)": {"ζ = 0": [0, 0, 0, 46, 63, 101, 104, 107, 123, 131, 132, 136, 138, 151, 153, 169, 174, 179, 180, 186, 193, 210, 218, 225, 246, 246, 259, 272, 275, 288, 305, 306, 306, 314, 335, 347, 367, 375, 387, 391, 420, 428, 429, 437, 445, 447, 462, 477, 478, 525, 526, 529, 534, 546, 548, 561, 564, 619, 630, 650], "ζ = 1/4*": [31, 46, 51, 64, 92, 92, 103, 104, 117, 119, 121, 122, 143, 149, 151, 167, 179, 185, 186, 191, 194, 206, 218, 229, 240, 242, 246, 262, 263, 277, 297, 299, 315, 326, 350, 352, 367, 370, 392, 402, 424, 424, 429, 434, 444, 449, 454, 459, 477, 516, 521, 523, 536, 538, 554, 556, 600, 620, 631, 647], "ζ = 1/2": [25, 25, 83, 83, 87, 87, 98, 98, 105, 105, 133, 133, 162, 162, 170, 170, 181, 181, 187, 187, 197, 197, 210, 210, 226, 226, 250, 250, 267, 267, 295, 295, 325, 325, 358, 358, 371, 371, 402, 402, 424, 424, 427, 427, 428, 428, 475, 475, 492, 492, 502, 502, 540, 540, 565, 565, 616, 616, 637, 637]}}, "density_of_states": {"bin_width_cm-1": 40, "percent_of_modes": [1, 4, 10, 10, 10, 8, 5, 6, 5, 5, 9, 6, 5, 7, 2, 6, 0], "percent_imaginary": 0.1}, "mean_frequency_cm-1": null, "zero_point_energy_meV_per_atom": null, "vibrational_entropy_J_per_K_mol_atoms": null, "isochoric_heat_capacity_J_per_K_mol_atoms": null}, "measured": ["Measured on YInO3 (P63cm): highest zone-centre phonon 611 cm⁻¹ (powder, 295 K, Raman)."], "ground_state": {"method": "r²SCAN", "program": "our DFT code", "energy_above_hull_meV_per_atom": 44, "magnetic_order": "none"}, "notes_on_the_results": {"notes": ["There are imaginary modes at 1 of the 8 wavevectors that were calculated. The lowest calculated mode is 30i cm⁻¹ at q = (1/2, 0, 1/2). It has 51% of its kinetic energy on Y, 31% on O and 18% on In, and moves the atoms mostly along b. O moves furthest. So the crystal would distort at 0 K, unless zero-point motion prevents it. Heat can make such a structure stable, which harmonic phonons can't show.", "The sums over the modes don't count as values, since they need every mode to be real. With every imaginary mode taken as a real one of the same size, the sums over the zone give a mean frequency of 310 cm⁻¹, a zero-point energy of 57.6 meV per atom, and at 298 K an entropy of 22.4 and a heat capacity of 20.2 J/(K·mol of atoms).", "The remaining notes are on the crystal's structure and ground state.", "Another structure of this formula, a measured one (COD 4031663) in space group P6_3cm, lies 40 meV per atom below the crystal."]}, "run_times": {"this_property": ["Our DFT code, r²SCAN single point (20 atoms, 64 k-points): 18 s on 4 vCPUs (AMD EPYC).", "Our DFT code, r²SCAN single point, 80 runs: from 8 s (20 atoms, 64 k-points) to 42 s (40 atoms, 32 k-points) on 16 vCPUs (AMD EPYC), summing to 27 min.", "Our DFT code, r²SCAN DFPT permittivity and Born charges with their ground state (20 atoms, 36 k-points, further k-points of its own for the field's response): 11 s on 16 vCPUs (AMD EPYC).", "phonopy, phonon spectrum and thermal properties from given force constants (20 atoms): 4 s on 4 vCPUs (AMD EPYC).", "phonopy, phonon density of states from given force constants (20 atoms): 2 s on 4 vCPUs (AMD EPYC).", "phonopy, phonon dispersion from given force constants (20 atoms): 1 s on 4 vCPUs (AMD EPYC).", "Together these used 7.2 vCPU-hours."]}}